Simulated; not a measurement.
{"formula": "Ca3Zn4Sn2", "space_group": "C2/m", "property": "plasma frequency and Fermi velocity", "method": {"name": "r²SCAN", "program": "The DFT code and BoltzTraP2 26.3.1", "known_error": "In our tests on 28 metals, its plasma frequencies missed the measured ones by 13% in the median and were mostly too high, most of all in the magnets Fe and FeSn, at 1.7 and 2.6 times the measured."}, "notes": ["BoltzTraP2 interpolated the bands from 746 irreducible k-points. The sums over the Fermi surface are at 300 K, without spin–orbit coupling. The plasma frequency is Drude's, unscreened. All electrons are taken to have one mean free path λ, which isn't calculated. Correlations that make electrons heavier are left out."], "values": {"plasma_frequency_eV": 3.44, "rms_fermi_velocity_1e5_m_per_s": 5.85, "resistivity_times_mean_free_path_1e-16_ohm_m2": 26.4, "lowest_plasma_frequency_eV": 2.66, "highest_plasma_frequency_eV": 4.01, "resistivity_times_mean_free_path_along_best_axis_1e-16_ohm_m2": 19.9, "resistivity_times_mean_free_path_along_worst_axis_1e-16_ohm_m2": 45.8}, "structure": {"cell": {"a": 10.983, "b": 4.55, "c": 8.903, "beta": 110.42}, "sites": [["Ca", "2a", 0, 0, 0], ["Ca", "4i", 0.3336, 0, 0.33], ["Zn", "4i", 0.0605, 0, 0.4052], ["Zn", "4i", 0.2816, 0, 0.9611], ["Sn", "4i", 0.39, 0, 0.7261]], "relaxed_in": "r²SCAN", "starting_structure": "a calculated one from the Alexandria database"}, "ground_state": {"method": "r²SCAN", "program": "dft", "energy_above_hull_meV_per_atom": 27, "magnetic_order": "none"}, "notes_on_the_results": {"notes": ["The plasma frequency is 4.01 eV normal to the bc plane, 3.52 along b and 2.66 along c, with a root mean square of 3.44. On their own k-mesh, these sums have 0.31 states per eV and atom at the Fermi level.", "The resistivity times λ is 19.9 × 10⁻¹⁶ Ω m² at 4° from the normal to the bc plane, 24.0 along b and 45.8 at 4° from c, with a harmonic mean of 26.4."]}, "run_times": {"this_property": ["r²SCAN single point with band energies, 5 runs (9 atoms, 240 k-points): from 13 s (bands at 113 k-points) to 22 s (bands at 746 k-points) on 16 vCPUs (AMD EPYC), summing to 96 s.", "BoltzTraP2, band interpolation and Boltzmann transport, 3 runs (9 atoms, 5 bands): from 4 s (113 irreducible k-points) to 6 s (746 irreducible k-points) on 4 vCPUs (Intel Xeon), summing to 15 s.", "Together these used 27 vCPU-minutes."]}}